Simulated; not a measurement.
{"formula": "Sr2GeSe2S2", "space_group": "Ama2", "property": "spontaneous polarisation and its reversal", "method": {"name": "r²SCAN+rVV10, by the Berry phase along a path from a relaxed non-polar structure, at 0 K", "program": "The DFT code, with our own scripts for that structure, the path, the branch and the barrier", "known_error": "The error of these figures isn't known, since our tests against measurement counted no such run."}, "notes": ["Of four far references that were found, DFT was given only the two that a learned potential, PET-OMat, chose after relaxing each itself. No value here is the potential's.", "References were sought only in the crystal's primitive cell. An antipolar order that needs a larger cell wasn't tried, and could lie far lower, even below the crystal.", "The search can miss a real ferroelectric, as in our tests it did NaNO₂, which reverses by turning its groups.", "The remaining notes are on the crystal's structure and ground state.", "The gap in r²SCAN+rVV10 is typically 20 to 30% too narrow, by our tests."], "caution": "Some of these results are doubtful; see the notes after them.", "structure": {"cell": {"a": 10.034, "b": 10.278, "c": 7.245}, "sites": [["Sr", "4a", 0, 0, 0], ["Sr", "4b", 0.25, 0.1815, 0.4553], ["Ge", "4b", 0.25, 0.2818, 0.9604], ["Se", "8c", 0.0583, 0.2917, 0.1479], ["S", "4b", 0.25, 0.0867, 0.8275], ["S", "4b", 0.25, 0.4295, 0.7341]], "relaxed_in": "r²SCAN+rVV10", "starting_structure": "a calculated one, made by putting other elements into a structure from the Materials Project or the Crystallography Open Database and relaxing it with the learned potential PET-OMat"}, "values": {"spontaneous_polarisation_μC_per_cm2": null, "switching_barrier_upper_bound_meV_per_atom": null, "polar_well_depth_upper_bound_meV_per_atom": null, "ideal_switching_field_upper_bound_MV_per_cm": null}, "ground_state": {"method": "r²SCAN+rVV10", "program": "dft", "energy_above_hull_meV_per_atom": 0, "magnetic_order": "none"}, "notes_on_the_results": {"notes": ["This run failed a check, so its figures are only in these notes, as calculated, and aren't given as values. The route that was found is so long and so high that it says little of the crystal's own polarisation.", "The polarisation came out as 59.1 μC/cm², along −c. The polarisation is the change from the reference, a non-polar structure halfway to the reversed crystal, on the one branch that the Berry phase follows over 11 points of a path from there to the crystal, which are interpolated and not relaxed. It is the charge that this route carries, and one that moves other atoms, or turns whole molecules, can give another size or the opposite sign.", "Relaxed with its symmetry held, the reference has space group Cmcm, and came out 219 meV per atom above the crystal.", "With its own axes and origin, it has a = 8.888 Å, b = 9.104 Å and c = 10.308 Å, with Sr at 4a (0, 0, 0), Sr at 4c (0, 0.3824, 0.25), Ge at 4c (0, 0.8108, 0.25), Se at 8f (0, 0.334, 0.5637) and S at 8g (0.1841, 0.9808, 0.25).", "From the reference to the crystal, the crystal's sites move along the polarisation by Sr1 +0.22, Sr2 +0.55, Ge +0.51, Se −0.85, S1 +0.14 and S2 −0.14 Å, measured from the mean of the S atoms. The largest shift in any direction is 1.08 Å, of Ge.", "Barrier to reversal: at most 373 meV per atom, at 47% of the way from the crystal to the reference. The points between the two are interpolated and not relaxed, so the hump may be far smaller or absent on a better path, and another route could be easier. Without the hump, the barrier would be the reference's own height.", "Ideal switching field: at most 116 MV/cm, from the path's steepest slope of the energy against the polarisation, with the whole crystal turning over at once. Real crystals switch at far lower fields, by moving the walls between domains, if they don't break down first.", "The path has a gap at every point that was calculated, and the reference's is 2.29 eV.", "Another reference, in space group Cmcm, lies 341 meV per atom above the crystal. It gives no polarisation, since it has no gap, or one under 0.15 eV, in r²SCAN+rVV10 (whose gaps are usually too narrow).", "The search found only far references, which take a large shear, or a shift of over 1.2 Å for some atom or 0.56 Å as a root mean square. A real crystal may well not switch by so long a route.", "A path with a barrier of over 300 meV per atom doesn't show that a field could reverse the crystal."]}, "run_times": {"this_property": ["The learned potential PET-OMat, screening of polarisation-switching paths (14 atoms, 4 paths): 34 s on 4 vCPUs (AMD EPYC).", "r²SCAN+rVV10 relaxation, 5 runs (14 atoms): from 10 s (32 k-points, 2 steps) to 43 s (288 k-points, 5 steps) on 16 vCPUs (Intel Xeon), summing to 2.1 min.", "r²SCAN+rVV10 single point, 2 runs (14 atoms): 16 s (108 k-points) and 19 s (288 k-points) on 16 vCPUs (Intel Xeon).", "r²SCAN+rVV10 single point with band energies (14 atoms, 32 k-points, bands at 54 k-points): 14 s on 16 vCPUs (Intel Xeon).", "r²SCAN+rVV10 single point with band energies (14 atoms, 32 k-points, bands at 4 k-points): 13 s on 4 vCPUs (AMD EPYC).", "r²SCAN+rVV10 single point with Berry-phase polarisation, 11 runs (14 atoms, 144 k-points): 10 to 28 s each on 16 vCPUs, summing to 3.8 min.", "Together these used 1.8 vCPU-hours."]}}